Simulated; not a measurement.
{"formula": "Zn2FeV3O8", "space_group": "R-3m", "property": "magnetocrystalline anisotropy and orbital moments", "method": {"name": "r²SCAN with spin–orbit coupling, in the projected form, by second variation, without the spins' canting", "program": "dft", "known_error": "Our tests hardly cover such a crystal, and so don't give its error. r²SCAN has no unique form for spins that can tilt. On 60 random magnets with small cells, in the DFT code but with older PAW data and coarser k-meshes, the spin–orbit part in its multicollinear form, which we trust less, differed from the projected form's by a median of 21%, and had the other sign for 6."}, "notes": ["The anisotropy is for 0 K, and includes the dipolar energy. We haven't tested the orbital moments against measurements.", "An element's sites are numbered as they come in the structure.", "The remaining notes are on the crystal's structure and ground state.", "In our tests on oxides, the gap in r²SCAN with a U missed measured ones by 0.5 eV on average, and was about as often too wide as too narrow.", "r²SCAN+U can choose the wrong magnetic order, or give one to a crystal that really has none."], "caution": "Some of these results are doubtful; see the notes after them.", "structure": {"cell": {"a": 5.951, "c": 14.595}, "sites": [["Zn", "6c", 0, 0, 0.3758], ["Fe", "3a", 0, 0, 0], ["V", "9d", 0.5, 0, 0.5], ["O", "6c", 0, 0, 0.2387], ["O", "18h", 0.1539, 0.8461, 0.0867]], "relaxed_in": "r²SCAN+U (U = 2.5 eV on Fe and 1 eV on V)", "starting_structure": "a guess, made by putting other elements into another crystal's structure, and relaxing or resizing it with learned potentials"}, "values": {"anisotropy_constant_MJ_per_m3": 0.2, "anisotropy_energy_meV_per_magnetic_atom": 0.046, "easy_axis": "c", "direction_is_clear_of_the_known_error": false, "spin_magnetisation_T": 0.08, "orbital_moments_μB": {"spins along c": {"Fe": 0.027, "V": -0.031}, "spins along a": {"Fe": 0.018, "V": -0.028}}}, "ground_state": {"method": "r²SCAN+U", "program": "dft", "energy_above_hull_meV_per_atom": 1, "magnetic_order": "ferrimagnetic"}, "notes_on_the_results": {"notes": ["In the calculated order, spins are opposed in all of the Fe–V pairs at 2.98 Å. The real crystal's pattern can be another.", "These values may be far off, even in sign, since it is an insulator whose V has 2 of one spin's d orbitals, and none of the other's, over 80% full.", "Spin–orbit coupling is added to the collinear state by second variation. In r²SCAN the spin moments within atomic spheres are Fe −3.83, V 1.47, O2 −0.08 μB. This calculation leaves out the U, so its moments and gap differ from the ground state's. The magnetic atoms are taken to be those of Fe and V. Without spin–orbit coupling, and on a rough k-mesh, the gap is about 0.2 eV.", "The easy axis comes out as c. Spins at right angles to it, along a, cost 0.046 meV per magnetic atom more, so K = 0.196 MJ/m³. K is less than semilocal functionals usually miss by in an insulator, so which direction is easier isn't settled.", "In meV per magnetic atom, the energy along a less that along c is made of +0.085 from spin–orbit coupling in second variation and −0.039 from the dipolar fields between the atoms (without a sample's shape). Half the change in each element's spin–orbit energy is Zn +0.002, Fe +0.052, V +0.028, O +0.001. That splits what two elements cause together equally between them, and would add up to the first part if second order were exact.", "Orbital moments are means over a site's atoms, projected on orthogonalised (Löwdin) atomic orbitals, in second variation, and positive where parallel to the atom's spin.", "The anisotropy field 2|K|/M would be 6.3 T and the hardness 6.35, but no field, magnetic hardness or energy product is given as a value, since K's sign isn't settled.", "The dipolar part is summed over the spin density of the run without spin–orbit coupling. It leaves out each atom's field on itself, taking an atom to be all the points that lie nearest to it. With touching spheres as the atoms, it would be −0.038 meV per magnetic atom, in place of −0.039.", "In its projected form, r²SCAN sees the spin density only along the direction that is being tested, so a tilt of the spins away from that direction has no exchange field. Symmetry lets the spins cant when they lie along some of these directions. The projected form leaves out the energy of that canting, which can exceed the whole anisotropy, and reverse its sign. Second variation in the multicollinear form, which includes canting but can also give an ion a false anisotropy, above all one of spin ½, would make the whole energy along a less that along c +0.005 meV per magnetic atom, in place of +0.046.", "The finest k-mesh has 1,000 points, with a smearing of 0.05 eV. The directions are compared by their free energies at that smearing. The PAW data and the cutoff, of 594 eV, are the defaults of the DFT code."]}, "run_times": {"this_property": ["r²SCAN single point (14 atoms, 5×5×5 k-mesh, spin-polarised): 16 s on 4 vCPUs (Intel Xeon).", "NumPy and SciPy, dipolar sum over the spin density: 10 s on 4 vCPUs (Intel Xeon).", "r²SCAN single point with force-theorem magnetic anisotropy, continued from the converged state, 2 runs (14 atoms, 5×5×5 k-mesh, 10×10×10 k-mesh for the non-self-consistent bands, spin-polarised): 2.2 to 3.1 min each on 4 vCPUs (Intel Xeon).", "Together these used 23 vCPU-minutes."]}}